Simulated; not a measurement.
{"film": "amorphous In–Ge oxide (In:Ge = 5:1)", "atoms_in_a_cell": {"In": 50, "Ge": 10, "O": 95}, "method": "Plane-wave PAW calculations in our DFT code, on periodic amorphous cells of 52 to 72 metal atoms, which a learned potential quenched and r²SCAN relaxed. The other methods are single points there, and the nuclei are at rest. DD-PBE0 has 1/ε∞ of exact exchange, and HISS is a double range-separated hybrid. DD-RSH-CAM has Thomas and Fermi's range here, counting any filled outer d shells, which isn't fitted to ε(q) as the published method's is. In the gaps that share is 0.26 and that range 1.27 Å⁻¹, while for ε∞ DD-PBE0's share is 1.11 over r²SCAN's ε∞ of the cell. The structures are from the one k-point (¼, ¼, ¼), and the levels and masses from a 2×2×2 mesh that includes Γ. Permittivities are by perturbation theory, with the field on a shifted 2×2×2 mesh in r²SCAN, and at that one k-point in DD-PBE0, which lowered a hybrid's ε∞ by 1% in a cell of InGaZnO₄. The middle of the smooth cutoff is at 540 eV, or 510 in the hybrids and 570 in TASK, and the ageing's trials were at 330.", "film's_making": "The film is modelled by 6 cubic and periodic cells of 155 atoms, with no surface and no hydrogen of their own. They're fully oxidised (In at +3, Ge at +4), so no cation dopes them, and they have no carriers. A learned potential cooled each from a melt, at 30 K/ps from 1,900 to 700 K, at no pressure. Its cations began mixed at random, and cells so small can't show whether they would separate. 1 more of this film's cells was dropped for beginning to crystallise. r²SCAN relaxed the cells to zero pressure, though a cube keeps a shear stress, mostly of 1 to 2 GPa, and aged them: it put a vacancy (neutral, and +2) or a proton at each O, or a hydride beside each metal atom, relaxed, undid that and relaxed again, and kept forms that were over 0.04 eV lower with no O–O or metal–metal bond. A wider search can still find lower ones. A sputtered or ALD film isn't made so, and its structure may differ.", "definitions": "The gap is from the highest filled level to the lowest empty one. The former is a localised tail state, so it isn't a Tauc gap. An edge's zero is the electrostatic potential within 0.5 Å of the O nuclei, less the free atom's, as a mean. It depends on the PAW datasets, so only changes between films in one method mean anything. Those aren't band offsets, since the zero moves with O's neighbours, as a core level does. The mass is the mean of three at the conduction band's minimum, with no carriers. The ions' part is harmonic and at fixed strain, and one soft mode can raise it greatly, so a film's is its cells' median. A metal atom is bonded to each O within 2.65 Å for In and 2.35 Å for Ge. The number of atoms that a state is spread over is the inverse of the sum of their shares' squares. Bragg strength is the mean of the three largest |⟨exp(ik·r)⟩|², and crystal-like atoms are counted by Steinhardt's q₆, each for the more ordered of the cations and the anions. A cell that passed 0.35 or 25% was dropped.", "known_errors": "The following tests are of the same methods in amorphous In–Ga–Zn oxides, and not in this film. In one cell of InGaZnO₄, Γ alone gave gaps within 0.05 eV (1.1%) of this mesh's in r²SCAN, TASK, HSE06, PBE0, DD-RSH-CAM and G₀W₀, and finer meshes raised r²SCAN's ε∞ by 0.4%. G₀W₀'s gap there, at Γ, was 21% wider from HSE06 than from r²SCAN. Before any ageing, eight cells of InGaZnO₄ that were three times as large had mean gaps at Γ 11 ± 4% narrower in r²SCAN and 7 ± 2% in HSE06 than eight of 168 atoms (with standard errors). So the gap isn't converged in size, probably since a larger cell holds a deeper tail state. In r²SCAN those cells were 1.3 ± 0.8% denser, and their mean bonds 0.1 to 0.2% longer. For ten cells drawn at random across the films, r²SCAN in VASP (at 600 eV, with its own PAW datasets) gave gaps at Γ 1.2 to 2.7% narrower than our DFT code's, and pressures of 0.8 to 1.1 GPa, which our DFT code's stiffnesses turn into 0.8 to 1.2% more volume. With harder datasets, at 750 eV and Γ alone, one of them had −0.6 GPa.", "lab_check": "Measured amorphous oxides with Sn, Si or Mg were compared with the nearest of our films, or with a mean of two. Films with W, Al, Hf or any other added cation weren't checked, nor were any masses, edges or permittivities. Four densities, of In–Si and In–Sn oxides, were 7.2% off in r²SCAN (root mean square), and their changes by 60% of the measured ones, which misses our bars of 5 and 50%. In–Si's three were 5 to 9% too high and In–Sn's 4% too low, but they were measured in different ways. With no bar set, ours were 16 and 21% denser than an ALD Sn–Zn oxide and SnO₂ from solution. The peaks of nine In–O, Sn–O and Zn–O bond lengths were 0.8% off (root mean square), within our bar of 2%. Against six measured gaps of oxides with Sn or Mg, HSE06's were 17 to 45% too narrow (31% on average), which misses our bar of 15%, r²SCAN's 63% and TASK's 36%, while DD-RSH-CAM's were on average 18% too wide. HISS's and DD-PBE0's were 12 and 15% off, either way (root mean squares). No method gave the changes from film to film better than guessing none, though the papers' ways of reading a gap differ by about as much as their films do. A measured gap is an extrapolated onset, which leaves out the tail states that set these.", "cell": 2, "structure_in_r²SCAN": {"cube's_side_Å": 12.7206, "positions_Å": ["In 1.552 9.409 11.651", "In 12.119 12.290 7.308", "In 2.772 2.499 3.117", "In 7.768 10.715 10.838", "In 9.733 0.963 5.693", "In 12.605 4.447 3.273", "In 1.758 9.245 2.750", "In 5.186 4.854 4.000", "In 4.992 8.158 2.946", "In 12.720 2.494 5.972", "In 11.919 7.976 9.141", "In 11.276 10.870 10.391", "In 9.070 2.807 8.455", "In 11.390 1.314 10.603", "In 7.970 9.045 1.144", "In 1.508 12.565 4.660", "In 11.937 1.413 2.814", "In 1.721 0.131 10.094", "In 10.027 4.461 11.098", "In 8.592 12.380 8.383", "In 6.979 1.540 4.401", "In 1.712 5.679 8.159", "In 5.177 11.926 9.364", "In 9.548 4.590 4.827", "In 4.233 11.846 2.876", "In 8.713 8.071 4.359", "In 0.962 2.937 12.703", "In 2.618 6.702 4.724", "In 3.090 5.382 1.841", "In 9.729 6.213 1.629", "In 5.091 6.700 6.829", "In 3.448 0.409 12.644", "In 6.805 12.431 0.927", "In 0.662 9.207 6.420", "In 10.117 9.604 6.880", "In 4.951 3.252 0.006", "In 0.392 11.880 0.867", "In 5.879 8.146 9.629", "In 8.691 6.435 7.768", "In 11.344 8.972 1.088", "In 3.317 1.458 6.886", "In 6.050 6.365 0.338", "In 7.875 11.047 3.801", "In 9.149 7.594 11.161", "In 4.892 9.816 12.498", "In 11.550 10.862 3.887", "In 3.312 6.534 11.116", "In 3.445 2.990 9.870", "In 6.720 4.859 9.913", "In 7.864 1.502 11.236", "Ge 7.471 3.876 2.072", "Ge 9.986 2.765 0.982", "Ge 5.837 3.353 6.968", "Ge 11.619 4.493 8.146", "Ge 9.944 12.106 0.763", "Ge 4.007 10.913 6.269", "Ge 12.011 7.344 4.199", "Ge 6.630 9.813 6.886", "Ge 12.434 6.244 12.050", "Ge 2.676 8.977 8.687", "O 11.303 0.239 4.362", "O 6.707 4.367 0.573", "O 2.913 9.747 7.078", "O 1.106 0.733 6.516", "O 5.667 1.957 5.947", "O 1.734 8.613 4.788", "O 8.791 2.654 4.787", "O 1.264 7.982 8.188", "O 6.383 3.254 3.315", "O 7.114 9.127 3.351", "O 3.371 8.516 12.042", "O 8.414 5.100 2.925", "O 3.097 4.694 3.998", "O 0.423 3.973 7.402", "O 3.787 9.852 2.529", "O 6.946 10.466 12.698", "O 3.823 0.213 10.540", "O 3.090 0.642 2.048", "O 11.201 3.279 2.165", "O 7.034 12.639 10.047", "O 5.290 3.517 10.656", "O 11.737 6.873 0.848", "O 10.237 2.393 12.003", "O 11.221 1.568 7.076", "O 9.430 10.848 9.595", "O 3.050 6.197 6.734", "O 11.046 6.593 10.946", "O 7.138 3.761 8.054", "O 11.980 9.862 7.958", "O 0.603 6.167 4.250", "O 0.700 9.644 0.845", "O 3.140 1.317 4.819", "O 10.840 6.155 3.552", "O 1.325 4.155 1.738", "O 4.743 11.694 0.680", "O 6.185 1.430 12.605", "O 2.640 4.962 9.834", "O 5.771 4.823 5.974", "O 5.837 8.354 0.985", "O 11.283 12.120 12.117", "O 3.224 11.351 4.799", "O 11.037 3.470 9.471", "O 0.590 1.723 11.039", "O 8.596 11.349 1.844", "O 4.781 7.169 4.817", "O 1.177 7.044 11.535", "O 11.175 11.075 1.721", "O 3.725 7.703 9.268", "O 5.410 10.126 10.404", "O 12.443 12.378 9.408", "O 8.220 3.370 10.440", "O 9.526 8.206 2.354", "O 7.748 8.719 10.238", "O 2.217 10.247 9.759", "O 8.713 6.389 5.596", "O 9.649 4.533 0.434", "O 8.364 2.440 1.637", "O 8.303 1.350 7.258", "O 5.590 10.468 5.595", "O 3.010 2.450 12.067", "O 9.996 7.969 8.263", "O 6.891 11.078 8.031", "O 8.171 7.003 0.251", "O 0.105 11.073 5.639", "O 0.768 2.373 3.947", "O 5.667 6.503 10.951", "O 12.410 4.505 11.967", "O 8.057 8.992 6.352", "O 5.412 6.113 2.394", "O 9.755 9.301 12.419", "O 8.703 5.850 9.940", "O 12.236 8.764 3.128", "O 0.857 11.433 2.999", "O 6.593 6.454 8.296", "O 10.003 4.614 7.374", "O 11.491 3.851 4.947", "O 11.622 8.053 5.755", "O 12.309 9.184 10.830", "O 8.613 12.535 12.325", "O 2.811 7.323 2.601", "O 4.114 3.463 1.906", "O 5.461 8.727 7.590", "O 9.758 9.985 4.624", "O 2.347 1.637 8.747", "O 4.000 5.427 12.711", "O 4.151 12.210 7.465", "O 12.366 5.996 8.640", "O 9.553 1.067 9.723", "O 6.233 12.526 3.027", "O 1.798 11.764 12.042", "O 10.088 11.723 6.955", "O 10.331 0.935 1.527", "O 0.475 1.226 1.186", "O 8.087 12.617 4.985", "O 4.293 3.164 7.806"], "greatest_shear_stress_from_being_held_cubic_GPa": 1.3}, "network_in_r²SCAN": {"percent_of_atoms_by_their_number_of_bonds": {"In": {"4": 2, "5": 36, "6": 58, "7": 4}, "Ge": {"4": 80, "5": 20}, "O": {"2": 3, "3": 53, "4": 44}}, "bonds'_quartiles_Å": {"In–O": [2.11, 2.167, 2.237], "Ge–O": [1.75, 1.772, 1.792]}, "percent_of_linked_polyhedra_that_share": {"a corner": 68, "an edge": 32, "a face": 0}, "radius_of_a_cell's_widest_void_to_the_nuclei_Å": 2.4, "Bragg_strength": 0.21, "percent_of_crystal-like_atoms": 5, "mean_Bader_charges_e": {"In": 1.95, "Ge": 2.47, "O": -1.29}}, "edge_states_in_HSE06": {"highest_filled": {"atoms_that_it_is_spread_over": 9, "percent_on": {"In": 6, "Ge": 0, "O": 94}}, "lowest_empty": {"atoms_that_it_is_spread_over": 140, "percent_on": {"In": 42, "Ge": 5, "O": 53}}}, "warnings_on_these_values": ["permittivities: soft_polar_mode", "DD-PBE0's ε∞: coarse_field_mesh"], "values": {"gap, in eV": {"r²SCAN": 1.2, "TASK": 2.12, "HSE06": 2.17, "HISS": 3.1, "DD-PBE0": 2.95, "DD-RSH-CAM": 3.65}, "valence edge against a reference at the O atoms, in eV": {"r²SCAN": -10.32, "TASK": -10.82, "HSE06": -11.03, "HISS": -12.05, "DD-PBE0": -11.51, "DD-RSH-CAM": -12.22}, "conduction edge against a reference at the O atoms, in eV": {"r²SCAN": -9.12, "TASK": -8.71, "HSE06": -8.86, "HISS": -8.95, "DD-PBE0": -8.56, "DD-RSH-CAM": -8.57}, "electron's effective mass, in m₀": {"r²SCAN": 0.21, "TASK": 0.259, "HSE06": 0.23}, "optical permittivity ε∞": {"r²SCAN": 4.28, "DD-PBE0": 3.85}, "ions' part of the static permittivity": {"r²SCAN": 11.6}, "density, in g/cm³": {"r²SCAN": 6.44}, "mean In–O bond, in Å": {"r²SCAN": 2.192}, "mean Ge–O bond, in Å": {"r²SCAN": 1.782}, "mean number of bonds of In": {"r²SCAN": 5.64}, "mean number of bonds of Ge": {"r²SCAN": 4.2}, "mean number of bonds of O": {"r²SCAN": 3.41}}, "ageing_in_r²SCAN": {"trials": 444, "distinct_lower_forms_found,_summed_over_their_rounds": 2, "lower_forms_taken": 1, "each_cell's_fall_in_energy_eV": [0.07], "like_trials_afterwards_at_random_sites": 24, "falls_of_over_0.04_eV_in_those": []}, "note_on_the_runs": "A run of the ageing, or of its test, holds up to about 50 relaxations, of which only the longest gives the steps and atoms below. A figure in a warning there is one run's.", "run_times": ["anneals by molecular dynamics, and relaxations with a learned potential, and not DFT, 3 runs (155 atoms): 117 to 1,089 s each on one shared H100.", "r²SCAN relaxation of the atoms and the volume, in our DFT code, 2 runs (155 atoms): 94 to 100 s each on 16 vCPUs (Intel Xeon).", "rough r²SCAN relaxations that age the cell, in our DFT code, 148 runs (154 to 156 atoms): 211 to 1,675 s each on 8 vCPUs (AMD EPYC, Intel Xeon).", "r²SCAN relaxations of the ageing's lower forms, in our DFT code (155 atoms): 127 s on 16 vCPUs (Intel Xeon).", "permittivities by perturbation theory, in r²SCAN and then DD-PBE0, in our DFT code (155 atoms): 80 s on one H100.", "single points in r²SCAN, TASK, HSE06, HISS, DD-PBE0, DD-RSH-CAM, with the search for lower states, in our DFT code (155 atoms): 168 s on one H100.", "effective masses by perturbation theory, in r²SCAN, TASK and HSE06, in our DFT code (155 atoms): 23 s on one H100.", "r²SCAN relaxations that test the cell's ageing, in our DFT code (154 atoms): 4,470 s on 16 vCPUs (Intel Xeon)."]}